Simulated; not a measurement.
{"formula": "BeO", "space_group": "P6_3mc", "property": "Seebeck coefficient against doping and temperature", "of": {"carriers": "electrons"}, "method": {"name": "Boltzmann equation at a constant relaxation time, on HSE06's bands with spin–orbit coupling, as our own script fitted them to its levels and r²SCAN's", "program": "The DFT code and BoltzTraP2 26.3.1", "known_error": "In our only tests with gaps over 1 eV in r²SCAN, on three oxides and TiCoSb, whose gaps reach 2.2 eV, it fell short of all 14 measured coefficients, typically by a third."}, "notes": ["BoltzTraP2 interpolated the bands from 143 k-points that symmetry leaves distinct, and misses further points near the edges by about 1 meV.", "Each mass is that of one parabolic band with as many electrons and the same conductivity or Seebeck coefficient.", "The values without an axis are for grains of all orientations side by side.", "While one sign of carrier conducts, the coefficient depends on how the relaxation time changes with energy, and not on its length. The second set of values has scattering in proportion to the density of states, which in doped crystals missed measurements by more, nearly always falling short, and sometimes had the wrong sign.", "The highest power factor is sought among the dopings of 10¹⁷ to 10²¹ per cm³ that give the coefficient the carriers' own sign, and leave the Fermi level within 0.5 eV of the gap.", "Doping only moves the Fermi level in the static crystal's bands, which is crude at 10²¹ per cm³. Phonon drag and polarons are left out, and whether the crystal can be so doped or so heated isn't calculated.", "The remaining notes are on the crystal's structure and ground state.", "The gap in r²SCAN is typically 20 to 30% too narrow, by our tests."], "caution": "Some of these results are doubtful; see the notes after them.", "values": {"net_doping_per_cm3": [1e+18, 1e+19, 1e+20, 1e+21], "seebeck_coefficient_microvolt_per_K": {"300 K": [-424, -232, -79, null], "600 K": [-515, -319, -140, null], "900 K": [-568, -371, -184, null]}, "seebeck_coefficient_with_scattering_by_density_of_states_microvolt_per_K": {"300 K": [-374, -188, -52, null], "600 K": [-465, -271, -101, null], "900 K": [-517, -321, -139, null]}, "seebeck_coefficient_by_axis_microvolt_per_K": {"a": {"300 K": [-424, -232, -79, null], "600 K": [-514, -318, -140, null], "900 K": [-568, -371, -184, null]}, "c": {"300 K": [-425, -233, -79, null], "600 K": [-515, -319, -141, null], "900 K": [-569, -372, -186, null]}}, "conductivity_over_relaxation_time_1e18_per_ohm_m_s": {"300 K": [0.047, 0.47, 4.6, null], "600 K": [0.046, 0.46, 4.5, null], "900 K": [0.044, 0.44, 4.3, null]}, "conductivity_over_relaxation_time_by_axis_1e18_per_ohm_m_s": {"a": {"300 K": [0.045, 0.45, 4.3, null], "600 K": [0.044, 0.44, 4.2, null], "900 K": [0.042, 0.42, 4.1, null]}, "c": {"300 K": [0.052, 0.52, 5.0, null], "600 K": [0.05, 0.5, 4.9, null], "900 K": [0.049, 0.49, 4.8, null]}}, "fermi_level_above_the_conduction_band_bottom_eV": {"300 K": [-0.06, 0.0, 0.13, null], "600 K": [-0.18, -0.06, 0.11, null], "900 K": [-0.32, -0.14, 0.08, null]}, "conductivity_mass_in_electron_masses": {"300 K": [0.59, 0.6, 0.62, null], "600 K": [0.61, 0.62, 0.63, null], "900 K": [0.63, 0.63, 0.65, null]}, "seebeck_mass_in_electron_masses": {"300 K": [0.58, 0.59, 0.59, null], "600 K": [0.59, 0.59, 0.6, null], "900 K": [0.6, 0.6, 0.6, null]}, "highest_power_factor_over_relaxation_time_1e10_W_per_m_K2_s": {"300 K": 3.2, "600 K": 8.7, "900 K": 16}, "doping_at_that_power_factor_per_cm3": {"300 K": 4e+19, "600 K": 1e+20, "900 K": 2e+20}, "seebeck_coefficient_at_that_power_factor_microvolt_per_K": {"300 K": -131, "600 K": -135, "900 K": -136}, "gap_of_these_bands_eV": 9.57}, "structure": {"cell": {"a": 2.69, "c": 4.37}, "sites": [["Be", "2b", "1/3", "2/3", 0], ["O", "2b", "1/3", "2/3", 0.3777]], "relaxed_in": "r²SCAN", "starting_structure": "a measured one from the Crystallography Open Database"}, "ground_state": {"method": "r²SCAN", "program": "dft", "energy_above_hull_meV_per_atom": 0, "magnetic_order": "none"}, "notes_on_the_results": {"notes": ["The bands are r²SCAN's, corrected by a fit to HSE06's own levels at 72 k-points. Near the edges the fit misses a point that is left out of it by about 1 meV, on average.", "The bands have a gap of 9.57 eV, against a gap of 8.55 eV in r²SCAN with spin–orbit coupling.", "Within 0.3 eV of their bottom, the conduction bands have minima at Γ (one valley).", "A null Seebeck coefficient at one doping is where the Fermi level would lie over 0.5 eV beyond the gap, which wasn't calculated."]}, "run_times": {"this_property": ["r²SCAN+SOC single point with band energies, 4 runs (4 atoms, 486 k-points): from 6 s (bands at 5 k-points) to 10 s (bands at 120 k-points) on 4 vCPUs, summing to 29 s.", "Gaussian-process model of a hybrid's correction to the bands, 3 runs: 1 to 2 s each on 4 vCPUs (Intel Xeon), summing to 4 s.", "HSE06+SOC single point with band energies, 2 runs (4 atoms, 245 k-points, light settings): 75 s (bands at 20 k-points) and 3.1 min (bands at 28 k-points) on 16 vCPUs.", "BoltzTraP2, band interpolation and Boltzmann transport (4 atoms, 12 bands, 143 irreducible k-points): 24 s on 4 vCPUs (Intel Xeon).", "BoltzTraP2, band interpolation and search for valleys (4 atoms, 12 bands, 143 irreducible k-points): 10 s on 4 vCPUs (Intel Xeon).", "Together these used 74 vCPU-minutes."]}}